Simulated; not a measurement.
{"formula": "BaBi3", "space_group": "Pm-3m", "property": "optical response and colour of a metal", "method": {"name": "r²SCAN+rVV10", "program": "dft", "known_error": "In our tests on 21 metals, its reflectance near 633 nm missed the measured one by 4 percentage points in the median, but by 19 to 28 in copper, TiN and AuAl₂, and in an earlier test by 38 in VN."}, "notes": ["The spectrum is that of independent particles, without local fields or spin–orbit coupling. The free electrons' damping isn't calculated, but taken as 0.1 eV. The transitions between bands are smeared by 0.1 eV, and their lifetimes, which would smooth peaks and dips, are left out.", "A reflectance is a flat surface's at normal incidence, and the colour is that of its mirror reflection in daylight. They and ε are means over polarisations. The film is free-standing and has that mean ε, and the sunlight is AM1.5G. The sphere is far smaller than the wavelength, and a value for a range is a mean over photon energy.", "The lowest plasmon is taken as the first energy at which ε₁ rises through zero with an ε₂ under 2, or under 5 if that zero is sharp. The strongest peak of energy loss can lie far higher. Over 8 eV ε₁ often grazes zero, so the plasmon can be many eV wide, and another zero could have counted. Its energy hasn't been tested against measurement.", "The remaining notes are on the crystal's structure and ground state.", "A real form can lie above another if it is made at high pressure or temperature. DFT can also misrank two forms, as r²SCAN puts rutile above anatase, and hcp Co above bcc."], "caution": "The crystal's structure or ground state is in some doubt; see the notes after the results.", "structure": {"cell": {"a": 5.108}, "sites": [["Ba", "1a", 0, 0, 0], ["Bi", "3c", 0, 0.5, 0.5]], "relaxed_in": "r²SCAN+rVV10", "starting_structure": "a calculated one from the Materials Project"}, "values": {"unscreened_plasma_energy_of_free_electrons_eV": 6.28, "lowest_plasmon_eV": 10.5, "interband_onset_eV": null, "reflectance_percent": {"450 nm": 67, "550 nm": 72, "633 nm": 76, "650 nm": 75}, "permittivity_at_633_nm": {"ε1": -18, "ε2": 16}, "interband_ε2": {"0.5 eV": 73, "0.75 eV": 59, "1 eV": 42, "1.25 eV": 37, "1.5 eV": 25, "2 eV": 14, "3 eV": 6.8, "5 eV": 4.0}, "plasmonic_quality_−ε1/ε2_at_633_nm": 1.1, "colour_CIELAB": {"L*": 88, "a*": 1, "b*": 5, "C*": 5}, "sunlight_absorbed_by_an_opaque_piece_percent": 25, "daylight_through_a_10_nm_film_percent": 28, "absorption_of_a_small_sphere_in_water_um2_per_um3": {"400 to 700 nm": 19, "700 to 1350 nm": 2.9}, "mean_interband_ε2_from_800_to_2500_nm": 46}, "ground_state": {"method": "r²SCAN+rVV10", "program": "dft", "energy_above_hull_meV_per_atom": 47, "magnetic_order": "none"}, "notes_on_the_results": {"notes": ["With the transitions between bands, the lowest plasmon lies at 10.50 eV, where the mean ε₁ rises through zero and ε₂, with the free electrons' part, is 0.82.", "Up to 8 eV, the mean ε₂ of the transitions between bands has a local peak of 5.1 at 6.2 eV. It is already over 1 at 0.3 eV, the lowest energy that is looked at, so no onset is given. A clear window, in which it stays under 1 just above the plasmon, is looked for only where the plasmon lies under 5 eV.", "The absorption of a small sphere of it in water has no strong, clear peak between 0.5 and 5 eV, but rises to 122 μm² per μm³ by 5 eV. The sphere's plasmon needs ε₁ near −3.5 and a small ε₂.", "The remaining notes are on the crystal's structure and ground state.", "Another structure of this formula, one built by analogy with a form of BaSb₃, in space group C2/m, lies 27 meV per atom below the crystal."]}, "run_times": {"this_property": ["r²SCAN+rVV10 single point with independent-particle optics (4 atoms, 500 k-points, 42 empty bands): 2.3 min on 4 vCPUs (AMD EPYC)."]}}